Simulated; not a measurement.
{"material": "AgMg(110) on Ta₂C(0001) (anti-CdI₂ structure)", "family": "metal films on conducting carbides and nitrides", "design": {"metal": "AgMg(110)", "substrate": "Ta2C(0001)"}, "interface": "AgMg(110) on Ta₂C(0001) (anti-CdI₂ structure)", "metal_structure": "caesium chloride", "model": "A clean film on a clean face, at 0 K. It is strained to a common cell with at least six of its atoms to a layer, and never to a smaller one or a multiple of that, even where the two lattices match, so it usually meets the face at many different sites. The work of adhesion is the work to part them, or twice the metal's surface energy if that is less. The contact angle follows from it by the Young–Dupré equation.", "method": "r²SCAN+rVV10 with PAW at 450 eV, in the DFT code. The learned potential PET-MAD searched for the face's reconstruction and the film's placing, and DFT relaxed the lowest that it found, with the ceramic's lower half held and the film's outer layers rigid. There is no dipole correction. Each material's crystal and surface energy, and an insulator's band edges, were calculated once beforehand, and aren't among this design's timed runs.", "check_against_measurements": {"summary": "The work of adhesion was compared with published wetting, mostly read at second hand (Samsonov 1980, Xiao 1996, Nicholas 1998, Frage 2002, and others). Nearly all is of liquid drops, whose works were divided by 0.78, the median ratio of the liquids' measured tensions to the calculated surface energies. Only six pairs on these crystals were scored, too few for a verdict. Changes between Ag, Cu, Co and Ni on TiN were 0.89 J/m² off, against 1.68 for predicting none. The one change of substrate was 2.7 J/m² off, against a single doubtful angle for Co on ZrN, so the least change is supported only for a change of metal. On TiN and TiC, Ag, Cu, Co and Sn came out 0.5 to 1.2 J/m² too high. Pairs that reacted in the laboratory or were disputed were left out, though some are allowed here, such as Co on TiC. The angle was not scored, and the height is unchecked. Those six are all on the rock salt structure. Two that were found later, Cu on Mo₂C and Ag on Ti₂SnC, were missed by 0.1 and 0.2 J/m². The second was calculated to wet fully, so its value is just twice silver's surface energy. The other structures are unchecked, as are films of Sb, Bi and compounds.", "properties": {"work of adhesion": {"bar": "missed, with an error in a change of 1.30 J/m² where at most 0.45 was allowed, on 4 independent changes where 8 were needed", "least_change_taken_as_resolved": "1.5 J/m²"}}}, "warnings": ["The film is perfectly ordered, and none of its elements is let gather at a face. Its contact angle is only formal."], "work_of_adhesion_J_per_m2": 2.18, "work_to_part_J_per_m2": 3.32, "work_to_part_before_sides_relax_J_per_m2": 3.42, "work_to_part_by_PET_MAD_J_per_m2": 3.04, "given_back_as_sides_relax_J_per_m2": {"film": 0.08, "ceramic": 0.02}, "contact_angle_degrees": 0, "metal_surface_energy_J_per_m2": 1.09, "ceramic_surface_energy_mean_of_both_faces_J_per_m2": 3.41, "first_layer_above_highest_ceramic_atom_angstrom": 2.43, "first_layer_to_nearest_ceramic_atom": {"Ag–Ta": {"least_angstrom": 2.83, "mean_angstrom": 2.85, "film_atoms": 7, "film_atoms_near_the_least": 7, "near_means_within_angstrom": 0.35}, "Ag–C": {"least_angstrom": 3.67, "mean_angstrom": 3.79, "film_atoms": 7, "film_atoms_near_the_least": 7, "near_means_within_angstrom": 0.35}, "Mg–Ta": {"least_angstrom": 2.93, "mean_angstrom": 2.95, "film_atoms": 7, "film_atoms_near_the_least": 7, "near_means_within_angstrom": 0.35}, "Mg–C": {"least_angstrom": 3.78, "mean_angstrom": 3.9, "film_atoms": 7, "film_atoms_near_the_least": 7, "near_means_within_angstrom": 0.35}}, "in_the_top_angstrom_of_a_cell_of_the_bare_face": "1 Ta", "area_angstrom2": 108.4, "film_principal_strains": [0.0214, -0.0082], "angle_as_laid_between_film_shortest_in_plane_bond_and_face_shortest_repeat_degrees": 0.0, "k_mesh": [3, 2, 1], "crystals": ["Ta₂C is indexed in P-3m1, with a = 3.103 Å, c = 4.933 Å, as DFT relaxed it. It started from the Crystallography Open Database's entry 8101059, which PET-MAD relaxed first.", "AgMg is indexed in Pm-3m, with a = 3.288 Å, as DFT relaxed it. It started from the Crystallography Open Database's entry 1509456, which PET-MAD relaxed first."], "structure_relaxed_by_PET_MAD": {"cell_angstrom": [[-7.757, 2.687, 0.0], [-1.551, -13.436, 0.0], [0.0, 0.0, 27.811]], "elements": ["Ta", "Ta", "Ta", "Ta", "Ta", "Ta", "Ta", "Ta", "Ta", "Ta", "Ta", "Ta", "Ta", "C", "C", "C", "C", "C", "C", "C", "C", "C", "C", "C", "C", "C", "Ta", "Ta", "Ta", "Ta", "Ta", "Ta", "Ta", "Ta", "Ta", "Ta", "Ta", "Ta", "Ta", "Ta", "Ta", "Ta", "Ta", "Ta", "Ta", "Ta", "Ta", "Ta", "Ta", "Ta", "Ta", "Ta", "C", "C", "C", "C", "C", "C", "C", "C", "C", "C", "C", "C", "C", "Ta", "Ta", "Ta", "Ta", "Ta", "Ta", "Ta", "Ta", "Ta", "Ta", "Ta", "Ta", "Ta", "Mg", "Mg", "Mg", "Mg", "Mg", "Mg", "Mg", "Ag", "Ag", "Ag", "Ag", "Ag", "Ag", "Ag", "Mg", "Mg", "Mg", "Mg", "Mg", "Mg", "Mg", "Ag", "Ag", "Ag", "Ag", "Ag", "Ag", "Ag", "Mg", "Mg", "Mg", "Mg", "Mg", "Mg", "Mg", "Ag", "Ag", "Ag", "Ag", "Ag", "Ag", "Ag", "Mg", "Mg", "Mg", "Mg", "Mg", "Mg", "Mg", "Ag", "Ag", "Ag", "Ag", "Ag", "Ag", "Ag"], "positions_angstrom": [[-4.653, -9.854, 5.5], [-7.756, -9.854, 5.5], [-3.101, -7.166, 5.5], [-6.204, -7.166, 5.5], [-1.55, -9.854, 5.5], [-4.653, -4.479, 5.5], [-7.756, -4.479, 5.5], [-3.101, -1.792, 5.5], [-6.204, -1.792, 5.5], [-1.55, -4.479, 5.5], [-3.101, -12.541, 5.5], [-4.653, 0.895, 5.5], [-7.756, 0.895, 5.5], [-3.102, -10.749, 6.71], [-6.205, -10.749, 6.71], [-1.551, -8.062, 6.71], [-4.654, -8.062, 6.71], [-7.756, -8.062, 6.71], [-3.102, -5.375, 6.71], [-6.205, -5.375, 6.71], [-1.551, -2.688, 6.71], [-4.654, -2.688, 6.71], [-7.756, -2.688, 6.71], [-7.756, 2.687, 6.71], [-3.102, -0.0, 6.71], [-6.205, -0.0, 6.71], [-6.206, -8.957, 7.956], [-1.551, -11.644, 7.956], [-4.654, -6.27, 7.956], [-7.757, -6.27, 7.956], [-3.103, -8.957, 7.956], [-6.206, -3.583, 7.956], [-1.551, -6.27, 7.956], [-4.654, -0.896, 7.956], [-7.757, -0.896, 7.956], [-3.103, -3.583, 7.956], [-4.654, -11.644, 7.956], [-6.206, 1.791, 7.956], [-1.551, -0.896, 7.956], [-4.629, -9.86, 10.403], [-7.726, -9.857, 10.402], [-3.106, -7.168, 10.408], [-6.199, -7.171, 10.408], [-1.531, -9.857, 10.409], [-4.675, -4.48, 10.402], [-7.771, -4.481, 10.405], [-3.11, -1.789, 10.398], [-6.222, -1.793, 10.391], [-1.574, -4.477, 10.396], [-3.079, -12.543, 10.398], [-4.632, 0.891, 10.397], [-7.753, 0.897, 10.383], [-3.06, -10.761, 11.657], [-6.161, -10.759, 11.662], [-1.54, -8.054, 11.669], [-4.634, -8.065, 11.654], [-7.718, -8.066, 11.671], [-3.121, -5.364, 11.651], [-6.218, -5.366, 11.647], [-1.576, -2.677, 11.626], [-4.683, -2.684, 11.639], [-7.79, -2.676, 11.629], [0.035, -0.012, 11.647], [-3.09, -0.005, 11.653], [-6.21, -0.009, 11.628], [-6.142, -8.98, 12.927], [-1.482, -11.672, 12.905], [-4.676, -6.261, 12.906], [-7.738, -6.268, 12.931], [-3.069, -8.971, 12.906], [-6.267, -3.55, 12.901], [-1.585, -6.238, 12.922], [-4.674, -0.893, 12.886], [-7.805, -0.861, 12.864], [-3.153, -3.558, 12.902], [-4.585, -11.658, 12.912], [-6.155, 1.763, 12.874], [-1.52, -0.885, 12.882], [-9.844, 0.428, 15.373], [-9.644, -7.503, 15.386], [-13.492, -10.18, 15.364], [-7.77, -2.301, 15.387], [-11.555, -4.895, 15.391], [-7.731, -10.175, 15.357], [-13.512, -2.294, 15.402], [-10.654, -10.134, 15.31], [-8.651, -4.933, 15.335], [-12.532, -7.472, 15.34], [-8.557, -12.964, 15.283], [-10.661, -2.317, 15.361], [-6.72, -7.555, 15.327], [-12.669, 0.363, 15.348], [-9.522, -11.602, 17.632], [-7.7, -6.242, 17.693], [-11.525, -8.901, 17.675], [-5.944, -0.855, 17.648], [-9.662, -3.571, 17.695], [-13.501, -6.218, 17.684], [-11.665, -0.874, 17.684], [-12.394, -11.59, 17.608], [-10.611, -6.234, 17.697], [-14.416, -8.891, 17.648], [-8.802, -0.87, 17.64], [-12.549, -3.559, 17.704], [-8.645, -8.91, 17.674], [-6.772, -3.567, 17.677], [-9.806, 0.491, 19.987], [-9.584, -7.571, 19.987], [-13.352, -10.258, 19.987], [-7.811, -2.196, 19.987], [-11.579, -4.884, 19.987], [-7.59, -10.258, 19.987], [-13.574, -2.196, 19.987], [-10.471, -10.258, 19.987], [-8.698, -4.884, 19.987], [-12.466, -7.571, 19.987], [-8.476, -12.945, 19.987], [-10.692, -2.196, 19.987], [-6.703, -7.571, 19.987], [-12.687, 0.491, 19.987], [-9.474, -11.601, 22.311], [-7.7, -6.227, 22.311], [-11.468, -8.914, 22.311], [-5.927, -0.853, 22.311], [-9.695, -3.54, 22.311], [-13.463, -6.227, 22.311], [-11.69, -0.853, 22.311], [-12.355, -11.601, 22.311], [-10.582, -6.227, 22.311], [-14.349, -8.914, 22.311], [-8.809, -0.853, 22.311], [-12.576, -3.54, 22.311], [-8.587, -8.914, 22.311], [-6.814, -3.54, 22.311]]}, "structure_relaxed_by_DFT": {"cell_angstrom": [[-7.757, 2.687, 0.0], [-1.551, -13.436, 0.0], [0.0, 0.0, 27.811]], "elements": ["Ta", "Ta", "Ta", "Ta", "Ta", "Ta", "Ta", "Ta", "Ta", "Ta", "Ta", "Ta", "Ta", "C", "C", "C", "C", "C", "C", "C", "C", "C", "C", "C", "C", "C", "Ta", "Ta", "Ta", "Ta", "Ta", "Ta", "Ta", "Ta", "Ta", "Ta", "Ta", "Ta", "Ta", "Ta", "Ta", "Ta", "Ta", "Ta", "Ta", "Ta", "Ta", "Ta", "Ta", "Ta", "Ta", "Ta", "C", "C", "C", "C", "C", "C", "C", "C", "C", "C", "C", "C", "C", "Ta", "Ta", "Ta", "Ta", "Ta", "Ta", "Ta", "Ta", "Ta", "Ta", "Ta", "Ta", "Ta", "Mg", "Mg", "Mg", "Mg", "Mg", "Mg", "Mg", "Ag", "Ag", "Ag", "Ag", "Ag", "Ag", "Ag", "Mg", "Mg", "Mg", "Mg", "Mg", "Mg", "Mg", "Ag", "Ag", "Ag", "Ag", "Ag", "Ag", "Ag", "Mg", "Mg", "Mg", "Mg", "Mg", "Mg", "Mg", "Ag", "Ag", "Ag", "Ag", "Ag", "Ag", "Ag", "Mg", "Mg", "Mg", "Mg", "Mg", "Mg", "Mg", "Ag", "Ag", "Ag", "Ag", "Ag", "Ag", "Ag"], "positions_angstrom": [[-4.653, -9.854, 5.5], [-7.756, -9.854, 5.5], [-3.101, -7.166, 5.5], [-6.204, -7.166, 5.5], [-1.55, -9.854, 5.5], [-4.653, -4.479, 5.5], [-7.756, -4.479, 5.5], [-3.101, -1.792, 5.5], [-6.204, -1.792, 5.5], [-1.55, -4.479, 5.5], [-3.101, -12.541, 5.5], [-4.653, 0.895, 5.5], [-7.756, 0.895, 5.5], [-3.102, -10.749, 6.71], [-6.205, -10.749, 6.71], [-1.551, -8.062, 6.71], [-4.654, -8.062, 6.71], [-7.756, -8.062, 6.71], [-3.102, -5.375, 6.71], [-6.205, -5.375, 6.71], [-1.551, -2.688, 6.71], [-4.654, -2.688, 6.71], [-7.756, -2.688, 6.71], [-7.756, 2.687, 6.71], [-3.102, -0.0, 6.71], [-6.205, -0.0, 6.71], [-6.206, -8.957, 7.956], [-1.551, -11.644, 7.956], [-4.654, -6.27, 7.956], [-7.757, -6.27, 7.956], [-3.103, -8.957, 7.956], [-6.206, -3.583, 7.956], [-1.551, -6.27, 7.956], [-4.654, -0.896, 7.956], [-7.757, -0.896, 7.956], [-3.103, -3.583, 7.956], [-4.654, -11.644, 7.956], [-6.206, 1.791, 7.956], [-1.551, -0.896, 7.956], [-4.629, -9.867, 10.432], [-7.727, -9.866, 10.424], [-3.103, -7.174, 10.437], [-6.196, -7.177, 10.44], [-1.528, -9.864, 10.433], [-4.674, -4.487, 10.43], [-7.772, -4.487, 10.436], [-3.114, -1.798, 10.416], [-6.224, -1.8, 10.42], [-1.577, -4.485, 10.422], [-3.08, -12.556, 10.422], [-4.638, 0.884, 10.417], [-7.753, 0.883, 10.415], [-3.063, -10.766, 11.672], [-6.171, -10.771, 11.669], [-1.545, -8.06, 11.687], [-4.636, -8.069, 11.683], [-7.725, -8.075, 11.683], [-3.126, -5.367, 11.672], [-6.22, -5.37, 11.674], [-1.581, -2.694, 11.639], [-4.687, -2.689, 11.652], [-7.794, -2.681, 11.649], [0.032, -0.025, 11.661], [-3.097, -0.022, 11.655], [-6.212, -0.017, 11.652], [-6.156, -8.99, 12.916], [-1.495, -11.68, 12.882], [-4.666, -6.263, 12.9], [-7.743, -6.278, 12.931], [-3.067, -8.979, 12.896], [-6.261, -3.553, 12.888], [-1.583, -6.244, 12.923], [-4.671, -0.896, 12.882], [-7.807, -0.872, 12.871], [-3.159, -3.554, 12.896], [-4.599, -11.674, 12.888], [-6.163, 1.764, 12.878], [-1.538, -0.902, 12.871], [-9.86, 0.436, 15.404], [-9.564, -7.484, 15.41], [-13.476, -10.155, 15.392], [-7.78, -2.314, 15.416], [-11.502, -4.881, 15.429], [-7.676, -10.118, 15.394], [-13.498, -2.273, 15.427], [-10.592, -10.112, 15.281], [-8.622, -4.928, 15.312], [-12.488, -7.426, 15.288], [-8.57, -12.943, 15.298], [-10.643, -2.33, 15.315], [-6.63, -7.508, 15.306], [-12.706, 0.362, 15.313], [-9.54, -11.572, 17.612], [-7.694, -6.233, 17.68], [-11.55, -8.88, 17.642], [-5.93, -0.848, 17.624], [-9.649, -3.558, 17.682], [-13.509, -6.213, 17.664], [-11.643, -0.869, 17.662], [-12.393, -11.576, 17.632], [-10.611, -6.233, 17.731], [-14.446, -8.884, 17.672], [-8.768, -0.849, 17.655], [-12.543, -3.554, 17.73], [-8.675, -8.901, 17.709], [-6.744, -3.55, 17.701], [-9.818, 0.496, 19.972], [-9.596, -7.565, 19.972], [-13.364, -10.252, 19.972], [-7.823, -2.191, 19.972], [-11.591, -4.878, 19.972], [-7.602, -10.252, 19.972], [-13.586, -2.191, 19.972], [-10.483, -10.252, 19.972], [-8.71, -4.878, 19.972], [-12.478, -7.565, 19.972], [-8.488, -12.939, 19.972], [-10.704, -2.191, 19.972], [-6.715, -7.565, 19.972], [-12.699, 0.496, 19.972], [-9.486, -11.596, 22.296], [-7.712, -6.222, 22.296], [-11.48, -8.909, 22.296], [-5.939, -0.847, 22.296], [-9.707, -3.534, 22.296], [-13.475, -6.222, 22.296], [-11.702, -0.847, 22.296], [-12.367, -11.596, 22.296], [-10.594, -6.222, 22.296], [-14.361, -8.909, 22.296], [-8.821, -0.847, 22.296], [-12.588, -3.534, 22.296], [-8.599, -8.909, 22.296], [-6.826, -3.534, 22.296]]}, "work_of_adhesion_is_capped": "The calculated work to part is larger than the metal's own work of cohesion, so the work of adhesion is the latter. The work to part is the interface's, and a margin of under about 0.1 J/m² doesn't settle which would break first.", "run_times": ["search of a film's placings with PET-MAD (134 atoms): 63 s on 16 vCPUs (AMD EPYC).", "r²SCAN+rVV10 relaxation of a slab, 5 runs (56 to 134 atoms): 42 to 299 s each on 16 vCPUs (AMD EPYC, Intel Xeon)."]}